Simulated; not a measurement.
{"formula": "BaLu2O4", "space_group": "Pnma", "property": "point defect", "of": {"defect": "interstitial Lu"}, "method": {"name": "r²SCAN supercell at one k-point, searched from several starting structures in PBEsol, relaxed in VASP, given its energies by single points in our DFT code, corrected for its size, and set against HSE06's band edges, with VASP's changes of energy in a larger supercell of 168 atoms", "program": "VASP 6.6.1 for the supercells' structures, with our DFT code for their energies, our DFT code for the band edges and the permittivity, and pydefect 0.10.1 for the correction", "known_error": "This sort of defect wasn't checked systematically, but donors' levels deeper than 0.1 eV were 0.4 eV from measured ones on average, and anion vacancies' 0.6 eV; formation energies were 0.5 eV off for Schottky and Frenkel pairs, nearly all in halides, and a like calculation of neutral oxygen vacancies was 0.8 eV off; those tests had no larger supercell. All those tests but the oxygen vacancies' had VASP's energies for the supercells, and not our DFT code's. The cells weren't relaxed again in our DFT code, which would usually change the energies only slightly."}, "notes": ["Charges from +3 to +1 were calculated, in a supercell of 84 atoms whose images lie 10.1 Å apart. There, at one mean-value k-point, away from Γ, VASP relaxed 32 defect structures with PBEsol, and then, with r²SCAN, the best at each charge that the defect held. A relaxation stops, often at its first step in the second functional, once it is predicted to gain under 4 meV more in the first or 8 meV in the second, and that gain is counted. One that runs out of steps may have up to 50 meV left. The size correction (after Kumagai and Oba) uses a static permittivity of 16.3 to 18.8 by axis.", "Only its likeliest places were calculated, so a lower one may have been missed. Only the nearest neighbours are listed, so longer bonds may be left out. HSE06 often makes so wide a gap too narrow, by a few tenths of an eV or, in the widest, by over 2 eV, so levels may lie further from one edge or both than is given, and one just inside the true gap may be missed. The edges' error also passes into the formation energies of charged states, and of those with a shallow or localised carrier.", "The remaining notes are on the crystal's structure and ground state.", "The gap in r²SCAN is typically 20 to 30% too narrow, by our tests."], "caution": "Some of these results are doubtful; see the notes after them.", "structure": {"cell": {"a": 10.299, "b": 3.379, "c": 11.93}, "sites": [["Ba", "4c", 0.2463, 0.25, 0.1499], ["Lu", "4c", 0.0724, 0.25, 0.3897], ["Lu", "4c", 0.0782, 0.25, 0.8921], ["O", "4c", 0.07, 0.25, 0.5738], ["O", "4c", 0.2908, 0.25, 0.8461], ["O", "4c", 0.3866, 0.25, 0.5179], ["O", "4c", 0.4804, 0.25, 0.2825]], "relaxed_in": "r²SCAN", "starting_structure": "a calculated one from the Materials Project"}, "values": {"host_band_gap_eV": 4.69, "stable_charges": [3, 2], "further_charges_may_be_stable": true, "transition_levels": [{"charges": "+3/+2", "above_valence_band_eV": null, "below_conduction_band_eV": null}], "formation_energy_with_fermi_level_at_valence_band_top_eV": {"+3": -5.74, "+2": null}, "formation_energy_with_fermi_level_in_mid_gap_eV": 1.3, "growth_for_these_energies": {"favours_the_defect": "most", "chemical_potentials_from_elements_at_0_K_eV": {"Lu": -1.05}, "in_equilibrium_with": ["elemental Ba", "solid Lu₂O₃ from the Materials Project"]}, "opposite_growth": {"chemical_potentials_from_elements_at_0_K_eV": {"Lu": -8.01}, "in_equilibrium_with": ["O₂ gas at 1000 K and 1 bar", "solid Ba₃Lu₄O₉ from the Materials Project"], "adds_to_formation_energy_eV": 6.96}, "unpaired_electrons": {"+3": 0, "+2": 1}}, "ground_state": {"method": "r²SCAN", "program": "our DFT code", "energy_above_hull_meV_per_atom": 0, "magnetic_order": "none"}, "notes_on_the_results": {"notes": ["Aligned by the mean electrostatic potential, HSE06's valence-band top lies 0.92 eV below r²SCAN's, and its conduction-band bottom 0.28 eV above r²SCAN's, whose gap is 3.50 eV with the supercell's settings. Unless it is said below, a deep level stays put while those edges move, so its depth changes by that edge's shift.", "The formation energies and levels are from single points in our DFT code with r²SCAN, at the same k-point, on the structures that VASP relaxed: the perfect cell's and the defect's at charges of +3, +2 and +1, and also as the trapped electron distorts it. The elements' energies are our DFT code's too, as the chemical potentials are. The structures, the spins, the orbitals that decide which states count, the band masses, the changes in the larger supercell and the relaxation that follows a capture are VASP's. So are r²SCAN's own gap and band edges above.", "With r²SCAN, VASP also relaxed the states that are stable or nearly so in a larger supercell, of 168 atoms whose images lie 14.5 Å apart, and corrected them likewise. That changed their energies by −0.18 eV at +3, −0.18 eV at +2 with the electron trapped and −0.17 eV at +1. The results include those changes, while the structures, the relaxation that follows a capture and any other state's energy are the first cell's. Counting from the valence-band top, the first cell alone gave (+3/+2) at 4.10 eV; (+2/+1) not settled; (+1/0) not settled. Not all of that is settled. A still larger cell might move the formation energy by up to as much again, either way.", "It isn't known whether the defect can turn negative.", "At a charge of +3, it has 5 O at 2.02 to 2.21 Å, and one Ba atom has moved 0.9 Å away from it. At a charge of +2 the defect has the localised electron. 29% of its orbital is on one Ba, with 20% in all on two more Ba and 17% in all on two Lu nearby. The first Ba's 8 bonds to O, of 2.46 to 3.16 Å, change by between −0.03 and +0.09 Å.", "At a charge of +1 it or the atoms near it can rearrange, but the best such structure that was found misses being stable by 0.28 eV where it comes nearest: it has 4 O at 1.99 to 2.23 Å.", "From its element at 0 K, whatever else that would form, it costs 1.05 eV less.", "The following capture's numbers are only for information, and aren't settled, since the energy of one of its two charges isn't. At a charge of +2 the defect can capture a hole from the valence-band top, which frees 4.10 eV. The atoms then move, by 1.8 amu^½ Å in mass-weighted distance, and give 0.48 eV to phonons, so the emission peaks at 3.62 eV. Of that relaxation, 0.27 eV is the correction for the cell's size, mostly for the ions' polarisation beyond it. The motion and its forces are only those within the cell. By the forces that set off that motion, the phonons' mean energy is 53 meV, and so the Huang–Rhys factor is 9.0. That makes the band 0.38 eV wide at half its height in the cold, and 0.43 eV at 300 K. The two states' parabolas cross 6.8 eV up, which is the classical barrier to capture without light. Any error in HSE06's gap passes into these energies.", "These further numbers aren't settled. By r²SCAN's own states, at +3, +2 and +1, without the trapped one, the metastable (+2/+1) lies 0.77 eV below the conduction-band bottom, and (+3/+1) lies 0.20 eV below the conduction-band bottom.", "At a charge of +2 the electron is loosely trapped. In our tests such ones came out up to 1.1 eV deeper than in HSE06, so that charge's energy and levels aren't settled. Whether a charge more negative than +2 is stable isn't known, since that turns on an energy that this method can't give.", "These numbers aren't settled, and are only for information. With the Fermi level at the valence-band top, the formation energy came out at −1.63 eV at a charge of +2, 2.96 eV or less at +1 and 7.62 eV or less at 0. A bound isn't a run's energy, but that of the next charge with a weakly bound carrier added. A localised carrier's energy is from an orbital of the distorted cell without it, and moves with its band edge from r²SCAN to HSE06. Counted from the valence-band top, the runs put the level (+3/+2) at 4.10 eV.", "O₂ is taken as no richer than at 1000 K and 1 bar, and all else is at 0 K. With the Fermi level less than 1.91 eV above the valence-band top its energy is below zero, so it would form until it had pushed the Fermi level back.", "The remaining notes are on the crystal's structure and ground state.", "Learned potentials relaxed some other structures of this formula and put them higher, and DFT didn't calculate them, so one may still be lower."]}, "run_times": {"this_property": ["Our DFT code, r²SCAN single point, 6 runs: from 40 s (28 atoms, 24 k-points) to 5.5 min (85 atoms, 1 k-point, spin-polarised, charged cell) on 4 vCPUs (Intel Xeon), summing to 15 min.", "Our DFT code, HSE06 single point with band energies (28 atoms, 12 k-points, bands at 3 k-points): 2.3 min on 16 vCPUs (AMD EPYC).", "Our DFT code, r²SCAN single point with band energies (28 atoms, 48 k-points, bands at 4 k-points): 24 s on 4 vCPUs (AMD EPYC 9R45).", "Our DFT code, r²SCAN DFPT Γ-point phonons, permittivity and Born charges with their ground state (28 atoms, 24 k-points, further k-points of its own for the field's response): 7 s on one H100 GPU.", "pydefect, finite-size charge corrections, 48 runs: 2 to 7 s each on 4 vCPUs, summing to 2.2 min.", "Our DFT code, r²SCAN single point with band energies (28 atoms, 48 k-points, bands at 13 k-points): 2.0 min on 4 vCPUs (Intel Xeon).", "Its runs, timed or not, include those on the perfect crystal, and any on an element, but not those behind its hull of competing phases."]}}